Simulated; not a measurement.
{"formula": "MgWO4", "space_group": "P2/c", "property": "doping limits", "method": {"name": "r²SCAN supercells of the charged native defects, at one k-point, corrected for their size, and set against HSE06's band edges", "program": "VASP 6.6.1, with our DFT code for the band edges and the permittivity, and pydefect 0.10.1 for the correction", "known_error": "Where two crystals' limits differed by 0.75 eV or more, the one with the lower value had reached the higher measured carrier density in 26 of 26 p-type pairs, mostly against three oxides, and 36 of 47 n-type ones, and in wide gaps the limits can be too hopeful by 0.7 eV or more."}, "notes": ["The limits are from vacancies of Mg, W and O; interstitial Mg, W and O; the antisites O on Mg, O on W, Mg on O, W on O, W on Mg and Mg on W. Net charges are in brackets, with any spin. With its electrons paired, each is taken at its usual charges, or, if it has none, at growing charges of both signs, up to one that is too great for it, and beyond 4 only as far as its ions' full charges lead. Unpaired electrons are tried where one of those states has a level for them. A listed state needn't be the defect's stable one anywhere in the gap, and at a high charge may include carriers that the host traps beside it. The supercell has 96 atoms, and its images lie 11.0 Å apart. There, at one mean-value k-point, away from Γ, VASP relaxed 96 defect structures with PBEsol, and then, with r²SCAN, each defect's best at each charge that it held. A relaxation stops, often at its first step in the second functional, once it is predicted to gain under 4 meV more in the first or 8 meV in the second, and that gain is counted. One that runs out of steps may have up to 50 meV left. The size correction (after Kumagai and Oba) uses a static permittivity of 10.9 to 18.2 by axis.", "A limit is the Fermi level at which the first of these native defects costs nothing, and says nothing of whether a dopant dissolves or is shallow.", "The remaining notes are on the crystal's structure and ground state.", "In a wide-gap oxide of Ti, V, Nb, Ta, Mo or W, the gap in r²SCAN is typically 0 to 15% below the measured edge of absorption, by our tests."], "caution": "Some of these results are doubtful; see the notes after them.", "values": {"host_band_gap_eV": 4.85, "p_type_limit_above_valence_band_eV": 1.5, "n_type_limit_below_conduction_band_eV": -0.08, "growth_for_these_limits": "the best for each doping", "are_only_lower_bounds": true}, "structure": {"cell": {"a": 4.685, "b": 5.687, "c": 4.923, "beta": 90.5}, "sites": [["Mg", "2e", 0, 0.1713, 0.25], ["W", "2f", 0.5, 0.6827, 0.25], ["O", "4g", 0.243, 0.1229, 0.5995], ["O", "4g", 0.284, 0.3926, 0.0633]], "relaxed_in": "r²SCAN", "starting_structure": "a measured one from the Crystallography Open Database"}, "ground_state": {"method": "r²SCAN", "program": "our DFT code", "energy_above_hull_meV_per_atom": 0, "magnetic_order": "none"}, "notes_on_the_results": {"notes": ["Aligned by the mean electrostatic potential, HSE06's valence-band top lies 0.75 eV below r²SCAN's, and its conduction-band bottom 0.42 eV above r²SCAN's, whose gap is 3.67 eV with the supercell's settings. These values leave out spin–orbit coupling, which narrows the ground state's gap by 0.02 eV. HSE06 can make a gap this wide too narrow, and both limits too hopeful. In our tests the limits were up to 0.7 eV too hopeful in main-group oxides and nitrides, and the gaps fell shortest in salts, while those of titanates and a tantalate were about right. The chemical potentials are bounded by the crystal's competing phases, calculated in our DFT code with r²SCAN at 0 K, and by O₂ at 1000 K and 1 bar, with free energies from CODATA and the NIST-JANAF tables. Any lower form of its own formula is ignored.", "p-type limit: 1.50 eV, counted from the valence-band top into the gap. With the Fermi level there, W on Mg (4+) and interstitial Mg (2+) cost nothing. This is in the growth that favours p-type doping most, with chemical potentials, counted from the elements at 0 K, of −5.05 eV for Mg, −6.48 eV for W and −1.10 eV for O, in equilibrium with O₂ gas at 1000 K and 1 bar.", "In that growth, with the Fermi level at the valence-band top, the formation energies, in the order in which the donors would pin it, are −6.02 eV for W on Mg (4+), −3.01 eV for interstitial Mg (2+), −3.55 eV for W on Mg (3+, spin 1/2), −2.27 eV for the O vacancy (2+), −3.64 eV for Mg on O (4+), −4.65 eV for interstitial W (6+), −3.17 eV for interstitial W (5+, spin 1/2), −3.84 eV for W on O (8+), −1.39 eV for Mg on O (3+, spin 1/2), −2.85 eV for W on O (7+, spin 1/2), −1.92 eV for W on O (6+), −0.17 eV for W on O (5+, spin 1/2), 1.96 eV for W on O (4+), 1.42 eV for Mg on O (2+), 0.85 eV for the O vacancy (+, spin 1/2), 0.90 eV for interstitial Mg (+, spin 1/2), 4.13 eV for W on O (3+, spin 1/2), 3.90 eV for O on Mg (2+), 7.23 eV for O on W (3+, spin 1/2), 6.62 eV for W on O (2+), 6.86 eV for O on W (2+), 4.56 eV for O on Mg (+, spin 1/2), 5.28 eV for Mg on O (+, spin 1/2), 7.57 eV for O on W (+, spin 1/2) and 9.69 eV for W on O (+, spin 1/2). Where a defect costs more at a greater charge, by these energies it never takes that charge with the Fermi level in the gap. W on Mg (4+) has 6 O at 1.84 to 2.03 Å, where Mg had 6 O at 2.05 to 2.16 Å.", "n-type limit: −0.08 eV, counted from the conduction-band bottom into the gap, and so inside the band. Only with the Fermi level there would the Mg vacancy (2−) cost nothing. In a gap this wide, the error in that edge leaves it open whether n-type doping is hindered. This is in the growth that favours n-type doping most, with chemical potentials, counted from the elements at 0 K, of −2.62 eV for Mg, 0.00 eV for W and −3.33 eV for O, in equilibrium with elemental W and solid MgO from the Materials Project.", "In that growth, with the Fermi level at the conduction-band bottom, the formation energies, in the order in which the acceptors would pin it, are 0.16 eV for the Mg vacancy (2−), 1.66 eV for Mg on W (4−), 5.25 eV for the W vacancy (6−), 2.83 eV for Mg on W (3−, spin 1/2), 4.18 eV for O on Mg (4−), 2.62 eV for interstitial O (2−), 6.56 eV for the W vacancy (5−, spin 1/2), 5.06 eV for O on Mg (3−, spin 1/2), 10.56 eV for O on W (6−), 9.72 eV for O on W (5−, spin 1/2), 4.47 eV for Mg on O (2−, spin 1), 10.12 eV for O on W (4−), 5.50 eV for O on Mg (2−), 10.77 eV for O on W (3−, spin 1/2), 7.34 eV for W on O (2−), 4.38 eV for interstitial O (−, spin 1/2), 4.47 eV for Mg on O (−, spin 3/2), 4.62 eV for the Mg vacancy (−, spin 1/2), 6.43 eV for W on O (−, spin 1/2), 13.01 eV for O on W (2−, spin 1), 7.81 eV for O on Mg (−, spin 1/2) and 15.50 eV for O on W (−, spin 3/2). Where a defect costs more at a greater charge, by these energies it never takes that charge with the Fermi level in the gap. Around the Mg vacancy (2−), its 6 nearest O (at first 2.05 to 2.16 Å away) move about 0.1 Å outwards.", "O on Mg (4+), O on Mg (3+) and O on W (4+) are left out, since each doesn't hold that charge here, and takes electrons from the valence band or from distant atoms. O on W (8−), O on W (7−), Mg on O (4−), Mg on O (3−), W on O (4−) and W on O (3−) are left out, since each doesn't hold that charge here, and gives electrons to the conduction band or to distant atoms. Whether a defect holds a charge was tested only in PBEsol or r²SCAN, so a state that is left out might be held with the Fermi level between r²SCAN's band edge and HSE06's. The n-type limit lies beyond r²SCAN's own band edge, so such a state could pin the Fermi level sooner. One of the runs for O on W (2+) gave no usable energy, so a cheaper form may have been missed. A hole or an electron in a wide orbital that is made of a band's own states is taken to move with that band's edge from r²SCAN to HSE06. The formation energies above include that change, which is 0.75 eV for O on W (3+, spin 1/2), 0.75 eV for the Mg vacancy (−, spin 1/2) and 0.85 eV for W on O (2−).", "A self-trapped electron in the perfect crystal, which isn't counted here, costs nothing with the Fermi level 0.39 eV below the conduction-band bottom, so by this method it pins the Fermi level there first.", "The remaining notes are on the crystal's structure and ground state.", "Only estimates put some other structures of this formula higher, so one may still be lower. They rest partly on a stored DFT result in our DFT code's r²SCAN, and partly on a structure that a learned potential relaxed, and DFT didn't."]}, "run_times": {"this_property": ["Our DFT code, r²SCAN single point (12 atoms, 72 k-points): 5 s on 4 vCPUs (AMD EPYC).", "Our DFT code, HSE06 single point with band energies (12 atoms, 48 k-points, bands at 4 k-points): 36 s on 16 vCPUs (AMD EPYC).", "Our DFT code, r²SCAN single point with band energies (12 atoms, 160 k-points, bands at 4 k-points): 8 s on 4 vCPUs (AMD EPYC).", "Our DFT code, r²SCAN DFPT Γ-point phonons, permittivity and Born charges with their ground state (12 atoms, 72 k-points, further k-points of its own for the field's response): 18 s on 16 vCPUs (AMD EPYC).", "pydefect, finite-size charge corrections, 148 runs: 1 to 4 s each on 4 vCPUs, summing to 6.0 min.", "Its runs, timed or not, include those on the perfect crystal, and any on an element, but not those behind its hull of competing phases."]}}